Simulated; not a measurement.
{"formula": "KCeSiS4", "space_group": "P2_1", "property": "Bader charges", "method": {"name": "r²SCAN+rVV10, with Bader's analysis of the density", "program": "our DFT code", "known_error": "In our tests on over 100 crystals, our DFT code's and VASP's mean charges of an element differed by 0.01 e in the median, and by about 0.3 e at most, in perchlorates, where our DFT code's match a calculation with all the electrons."}, "notes": ["A Bader charge is not an oxidation state: in a salt it's usually smaller, and in an alloy it also counts how the atoms share the space.", "Our own script averages the atoms' charges, and gives any maximum of the density on a bond between two like atoms of a non-metal or metalloid to those atoms.", "The remaining notes are on the crystal's structure and ground state.", "r²SCAN leaves the 4f electron of trivalent Ce at the Fermi level, which can make an insulator a metal. A partly filled 4f shell has several states in r²SCAN, and a calculation can end in one that is up to 0.1 eV per atom above the lowest.", "r²SCAN+rVV10 can choose the wrong magnetic order, or give one to a crystal that really has none."], "caution": "The crystal's structure or ground state is in some doubt; see the notes after the results.", "values": {"mean_charges_e": {"K": 0.85, "Ce": 1.92, "Si": 2.7, "S": -1.37}, "mean_basin_volumes_Å3": {"K": 21.5, "Ce": 20.1, "Si": 5.4, "S": 32.3}}, "structure": {"cell": {"a": 6.536, "b": 6.608, "c": 8.562, "beta": 107.62}, "sites": [["K", "2a", 0.2253, 0, 0.4328], ["Ce", "2a", 0.2663, 0.0172, 0.9456], ["Si", "2a", 0.2876, 0.4887, 0.1874], ["S", "2a", 0.0935, 0.4893, 0.3429], ["S", "2a", 0.1003, 0.4556, 0.9366], ["S", "2a", 0.4829, 0.7516, 0.2205], ["S", "2a", 0.4852, 0.7495, 0.7659]], "relaxed_in": "r²SCAN+rVV10", "starting_structure": "a calculated one from the Materials Project"}, "ground_state": {"method": "r²SCAN+rVV10", "program": "our DFT code", "energy_above_hull_meV_per_atom": 0, "magnetic_order": "ferromagnetic", "kind_of_order_is_decided_in_this_method": false}, "notes_on_the_results": {"notes": ["The remaining notes are on the crystal's structure and ground state.", "The magnetic order is undecided, since the lowest states are too close to rank with confidence.", "The gap depends on the order: in r²SCAN+rVV10 and on the same k-points, another state, with opposed spins and no net moment, has a gap that is 0.06 eV wider.", "Beside the open 4f shell of trivalent Ce, the gap in r²SCAN+rVV10 usually opens at the 4f levels, and one of this size was typically a third of HSE06's in our tests."]}, "run_times": {"this_property": ["Our DFT code, r²SCAN+rVV10 single point with Bader charges (14 atoms, 126 k-points, spin-polarised): 4.8 min on 16 vCPUs (AMD EPYC)."]}}